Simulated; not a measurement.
{"formula": "ZnTe", "space_group": "P6_3mc", "property": "point defect", "of": {"defect": "In on Zn's site", "site": ["Zn", "2b", "1/3", "2/3", 0.7499]}, "method": {"name": "HSE06 supercell at one k-point, with the atoms held where r²SCAN+rVV10 left them after a search in PBEsol, and corrected for its size", "program": "VASP 6.6.1, with our DFT code for the band gap and the permittivities, and pydefect 0.10.1 for the correction"}, "notes": ["Charges from +1 to −1 were calculated, in a supercell of 112 atoms whose images lie 11.4 Å apart. There, at one mean-value k-point, away from Γ, VASP relaxed 14 defect structures with PBEsol, and then, with r²SCAN+rVV10, the best at each charge that the defect held. A relaxation stops, often at its first step in the second functional, once it is predicted to gain under 4 meV more in the first or 8 meV in the second, and that gain is counted. One that runs out of steps may have up to 50 meV left. The size correction (after Kumagai and Oba) uses a static permittivity of 10.2 to 10.3 by axis. Of three sites it is on the one that is lowest at a charge of +1, by 0.02 and 0.02 eV in PBEsol. Its other charges were started only there, and on another site its levels may differ. Of the four sites that Zn has, only three were calculated.", "The remaining notes are on the crystal's structure and ground state.", "A crystal with this formula and space group has been made, but this one began from another, predicted structure, and needn't have the same arrangement of atoms.", "The gap in r²SCAN+rVV10 is typically 20 to 30% too narrow, by our tests.", "With spin–orbit coupling a gap in r²SCAN+rVV10 is usually too narrow, so it needn't be nearer the real one than the gap without."], "caution": "Some of these results are doubtful; see the notes after them.", "structure": {"cell": {"a": 4.297, "c": 28.127}, "sites": [["Zn", "2a", 0, 0, 0], ["Zn", "2b", "1/3", "2/3", 0.1248], ["Zn", "2b", "1/3", "2/3", 0.3752], ["Zn", "2b", "1/3", "2/3", 0.7499], ["Te", "2a", 0, 0, 0.0936], ["Te", "2b", "1/3", "2/3", 0.2184], ["Te", "2b", "1/3", "2/3", 0.4687], ["Te", "2b", "1/3", "2/3", 0.8438]], "relaxed_in": "r²SCAN+rVV10", "starting_structure": "a guess, made by putting other elements into another crystal's structure, and relaxing or resizing it with learned potentials"}, "values": {"host_band_gap_eV": 2.33, "stable_charges": [1, -1], "transition_levels": [{"charges": "+1/-1", "above_valence_band_eV": 1.83, "below_conduction_band_eV": 0.5}]}, "ground_state": {"method": "r²SCAN+rVV10", "program": "our DFT code", "energy_above_hull_meV_per_atom": 0, "magnetic_order": "none"}, "notes_on_the_results": {"notes": ["VASP then ran HSE06 on four of the defect's structures and on the perfect cell, with the atoms held. Those are the states that were stable in r²SCAN or might become so, and the hybrid hasn't tested any other charge. The valence-band top is the perfect cell's highest level, moved by r²SCAN's step from its k-point to the true top, and the gap of 2.3 eV is HSE06's by our DFT code. These values leave out spin–orbit coupling, which narrows the ground state's gap by 0.27 eV.", "As the Fermi level rises through the gap, the defect's charge goes from +1 to −1. (+1/−1) lies 1.83 eV above the valence-band top and 0.50 eV below the conduction-band bottom. It takes more than one electron at once (negative U), and there the charge 0 lies 0.19 eV higher.", "Counting from the valence-band top, the study from r²SCAN+rVV10's energies, in the same gap, has (+1/−1) at 1.73 eV.", "At a charge of +1, it has 4 Te at 2.77 Å, where Zn had 4 Te at 2.64 Å. At a charge of −1, it has 5 Te at 2.91 to 3.42 Å and 2 Zn at 3.06 to 3.10 Å, where Zn had 4 Te at 2.64 Å (of which 1 Te is now 4.30 Å away), and lies 2.0 Å off the site.", "At a charge of −1 it has moved so far that it is really an interstitial beside a vacancy. Only the nearest neighbours are listed, so longer bonds may be left out.", "Another form of this crystal is 1 meV per atom lower, so this one may be unstable to a distortion that this supercell can't hold."], "on_the_method": {"known_error": "Twenty donors' levels were 0.13 eV from measured ones on average, but the eight deeper than 0.1 eV were 0.3 off and the worst 1.2."}}, "run_times": {"this_property": ["Our DFT code, r²SCAN single point, 2 runs (16 atoms): 14 s (27 k-points) and 42 s (162 k-points) on 4 vCPUs (AMD EPYC).", "Our DFT code, r²SCAN single point with band energies (16 atoms, 27 k-points, bands at 32 k-points): 18 s on 16 vCPUs (AMD EPYC).", "Our DFT code, r²SCAN single point with band energies (16 atoms, 27 k-points, bands at 3 k-points): 12 s on 4 vCPUs (AMD EPYC).", "Our DFT code, HSE06 single point with band energies (16 atoms, 27 k-points, bands at 1 k-point): 2.3 min on 16 vCPUs (Intel Xeon).", "Our DFT code, r²SCAN single point with band energies (16 atoms, 49 k-points, bands at 4 k-points): 15 s on 4 vCPUs (Intel Xeon).", "Our DFT code, r²SCAN DFPT Γ-point phonons, permittivity and Born charges with their ground state (16 atoms, 49 k-points, 200-point k-mesh for the density and further k-points of its own for the field's response): 2.6 min on 16 vCPUs (Intel Xeon).", "pydefect, finite-size charge corrections, 20 runs: 2 to 5 s each on 4 vCPUs (AMD EPYC), summing to 63 s.", "Its runs, timed or not, include those on the perfect crystal, and the semilocal search for the defect's structures."]}}